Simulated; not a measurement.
{"formula": "K2BaPu2O7", "space_group": "I4/mmm", "property": "electric field gradients and quadrupole couplings", "method": {"name": "r²SCAN+U (U = 1 eV on Pu)", "program": "dft", "known_error": "In our tests on 74 crystals, none a known magnet or with a U, 83 quadrupole couplings lay typically 10% from the measured ones, but small ones can be far off, and in four salts with nearly degenerate d orbitals Fe's Mössbauer splittings were mostly 1.6 to 3 times too large."}, "notes": ["The gradients are for atoms at rest. Vzz is the tensor's principal value of largest size. A coupling is the size of eQVzz/h, for the isotope's tabulated quadrupole moment Q (Stone, IAEA, INDC(NDS)-0833, 2021). A site's number counts its element's sites in the structure's order.", "Spin–orbit coupling is left out, which can move the gradients at and beside Pu. In our tests it moved some heavy elements' by next to nothing, and Bi's in Bi₂Se₃ by over half.", "The remaining notes are on the crystal's structure and ground state.", "r²SCAN+U can choose the wrong magnetic order, or give one to a crystal that really has none."], "caution": "The crystal's structure or ground state is in some doubt; see the notes after the results.", "values": {"sites": {"K": {"Vzz_1e21_V_per_m2": -1.24, "asymmetry": 0.05, "Vzz_axis": "towards a neighbouring O", "isotope": "39K", "quadrupole_coupling_size_MHz": 1.81, "highest_NQR_line_MHz": 0.907}, "Ba": {"Vzz_1e21_V_per_m2": -1.46, "asymmetry": 0.13, "isotope": "137Ba", "quadrupole_coupling_size_MHz": 8.3, "highest_NQR_line_MHz": 4.16}, "Pu": {"Vzz_1e21_V_per_m2": null}, "O1": {"Vzz_1e21_V_per_m2": 5.5, "asymmetry": 0.08, "isotope": "17O", "quadrupole_coupling_size_MHz": 3.4, "highest_NQR_line_MHz": 1.02}, "O2": {"Vzz_1e21_V_per_m2": 3.02, "asymmetry": 0.24, "isotope": "17O", "quadrupole_coupling_size_MHz": 1.87, "highest_NQR_line_MHz": 0.556}, "O3": {"Vzz_1e21_V_per_m2": 2.89, "asymmetry": 0.45, "isotope": "17O", "quadrupole_coupling_size_MHz": 1.79, "highest_NQR_line_MHz": 0.517}}}, "structure": {"cell": {"a": 4.342, "c": 21.909}, "sites": [["K", "4e", 0, 0, 0.1913], ["Ba", "2a", 0, 0, 0], ["Pu", "4e", 0, 0, 0.4012], ["O", "2b", 0, 0, 0.5], ["O", "4e", 0, 0, 0.3117], ["O", "8g", 0, 0.5, 0.0904]], "relaxed_in": "r²SCAN+U (U = 1 eV on Pu)", "starting_structure": "a calculated one from the Alexandria database"}, "ground_state": {"method": "r²SCAN+U", "program": "dft", "energy_above_hull_meV_per_atom": 6, "magnetic_order": "antiferromagnetic"}, "notes_on_the_results": {"notes": ["In 10²¹ V/m², Vzz comes out as +16.9 (asymmetry 0.52) at Pu. That isn't given as a value, since the f shell may be partly filled, and this calculation can't be relied on for which of its orbitals are filled.", "Among the atoms of K, Vzz lies along 2 different directions.", "The gradients are those of the magnetic state, whose order, uneven filling of the orbitals or slight distortion can give a site a gradient or an asymmetry that the structure's symmetry forbids. Where it makes a site's atoms differ, the largest is given. Vzz runs from +2.38 to +2.89 at O3. An NQR line leaves out the hyperfine field of that order, which would split it.", "The remaining notes are on the crystal's structure and ground state.", "The ground state's moments on plutonium are the spins alone, without the orbital moments that spin–orbit coupling brings. The real moments on plutonium, and their order, may be quite different, or they may vanish.", "An order of the f orbitals shifts atoms by up to 0.08 Å, which is averaged out in the structure that is given.", "The electrons with a U may settle in several states, and this is the lowest that a search found in this cell."]}, "run_times": {"this_property": ["r²SCAN+U single point with electric field gradients (48 atoms, 48 k-points, spin-polarised): 2.8 min on 16 vCPUs (Intel Xeon)."]}}